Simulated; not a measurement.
{"formula": "YRuP", "space_group": "Pnma", "property": "relaxed structure and formation energy", "method": {"name": "r²SCAN", "program": "dft", "known_error": "On compounds other than oxides and halides in our tests, it missed measured formation enthalpies by 0.06 eV per atom and volumes by 1.6% on average. Its competing phases and elements may have used any of our builds. Put on one zero, their energies agreed within 0.13 meV per atom in nine of ten, but about one magnetic run in fifty ended in another state."}, "notes": ["A learned potential took the relaxation's first steps, and DFT finished it. No distortion of lower symmetry was looked for, except any that an order of spins or orbitals brings, so the crystal may be unstable against one.", "The hull is built from a list of measured and predicted phases of these elements, in the same method. Most of those were relaxed by a learned potential and then loosely by DFT, which in a few left the potential's cell as it was.", "In our tests the cohesive energies of 22 transition metals missed by 0.4 eV per atom on average, and a compound carries its elements' errors in proportion.", "The states at the Fermi level are averaged over about 0.1 eV.", "The formation energy is relative to hcp Y (ferromagnetic in r²SCAN, unlike the real metal; the moments lower that metal by about 40 meV per Y atom), hcp Ru and black P (measured enthalpies usually start from red P or else from white P, which lies higher)."], "values": {"formation_energy_eV_per_atom": -1.129, "energy_above_hull_meV_per_atom": 119, "cohesive_energy_eV_per_atom": 5.73, "band_gap_eV": 0.0, "states_at_fermi_level_per_eV_per_atom": 0.38, "unenhanced_sommerfeld_coefficient_mJ_per_K2_per_mol_of_atoms": 0.89, "density_g_per_cm3": 7.17, "volume_Å3_per_atom": 17.06, "magnetic_order": "none", "dimensions_of_bonding": 3, "is_polar": false, "nearest_neighbours_Å": {"Ru–P": 2.41, "Y–P": 2.87}, "neighbours": {"Y": "5 P (2 at 2.87, 1 at 2.91 and 2 at 2.94 Å), 6 Ru at 2.96 to 3.19 Å and 4 Y (2 at 3.47 and 2 at 3.48 Å) [1 more P at 3.49 Å]", "Ru": "4 P (1 at 2.41, 2 at 2.44 and 1 at 2.65 Å), 6 Y at 2.96 to 3.19 Å and 2 Ru at 3.00 Å", "P": "4 Ru (1 at 2.41, 2 at 2.44 and 1 at 2.65 Å) and 5 Y (2 at 2.87, 1 at 2.91 and 2 at 2.94 Å)"}, "lowest_mixture_of_other_formulas": [{"formula": "YP", "space_group": "Fm-3m", "share_of_atoms": 0.667, "formation_energy_eV_per_atom": -1.872, "structure_is_from": "the Materials Project"}, {"formula": "Ru", "share_of_atoms": 0.333}], "energy_above_that_mixture_meV_per_atom": 119}, "structure": {"cell": {"a": 6.684, "b": 4.082, "c": 7.503}, "sites": [["Y", "4c", 0.0113, 0.25, 0.1872], ["Ru", "4c", 0.1494, 0.25, 0.5615], ["P", "4c", 0.2922, 0.25, 0.8905]], "relaxed_in": "r²SCAN", "before_relaxation": {"source": "a calculated one from the Alexandria database", "space_group": "Pnma", "cell": {"a": 6.694, "b": 4.084, "c": 7.567}, "sites": [["Y", "4c", 0.0142, 0.25, 0.1855], ["Ru", "4c", 0.1497, 0.25, 0.562], ["P", "4c", 0.2901, 0.25, 0.8881]]}}, "notes_on_the_results": {"notes": ["Through its 5 P, Y shares edges with 6 Y and 6 Ru, and corners with 8 Y (Y–P–Y 135°) and 8 Ru. Through its 4 P, Ru shares edges with 6 Y and 2 Ru, and corners with 8 Y and 8 Ru (Ru–P–Ru 113 to 123°).", "Another structure of this formula, one built by analogy with a form of ScRuP, in space group P-62m, lies 52 meV per atom below the crystal. That structure has a formation energy of −1.181 eV per atom and 17.0 Å³ per atom, and is listed with 9 atoms in its primitive cell. On its own mesh of k-points, that structure's gap is zero in r²SCAN.", "No lower state came from starting with parallel or opposed spins."]}, "run_times": {"relaxation_and_ground_state": ["The learned potential PET-MAD, first guess at the structure, which DFT may not use (12 atoms): 13 s on 4 vCPUs (AMD EPYC).", "r²SCAN single point, 8 runs (12 atoms): from 18 s (192 k-points, light settings) to 53 s (168 k-points, spin-polarised, light settings) on 4 vCPUs (Intel Xeon), summing to 4.2 min.", "r²SCAN single point, 4 runs: from 8 s (12 atoms, 450 k-points) to 38 s (24 atoms, 96 k-points, spin-polarised, light settings) on 16 vCPUs (Intel Xeon), summing to 85 s.", "r²SCAN relaxation (12 atoms, 200 k-points, 6 steps): 11 s on 16 vCPUs (Intel Xeon).", "r²SCAN single point with band energies (12 atoms, 224 k-points, bands at 210 k-points): 14 s on 16 vCPUs (Intel Xeon).", "Together these used 47 vCPU-minutes."]}}